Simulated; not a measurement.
{"formula": "MgIn2O4", "space_group": "P4_122", "property": "effective masses", "method": {"name": "r²SCAN without spin–orbit coupling or phonons, as the bare bands' conductivity masses, averaged over each edge's carriers at 300 K", "program": "The DFT code and BoltzTraP2 26.3.1", "known_error": "We have no test on bands as narrow as its holes', whose masses depend strongly on the functional, and whose real carriers often hop as small polarons, while in our tests the electrons' masses of 12 semiconductors were 8% off HSE06's."}, "notes": ["A carrier's mass is the harmonic mean over directions.", "The distance to the next band is the least at one k-point, among the states within 0.1 eV of the edge.", "The remaining notes are on the crystal's structure and ground state.", "The gap of an oxide of Zn, Cd, In or tetravalent Sn in r²SCAN is often half the real one."], "structure": {"cell": {"a": 6.278, "c": 8.883}, "sites": [["Mg", "4a", 0, 0.2371, 0], ["In", "4b", 0.5, 0.2374, 0], ["In", "4c", 0.2485, 0.2485, 0.375], ["O", "8d", 0.0137, 0.2434, 0.7644], ["O", "8d", 0.2447, 0.4752, 0.9946]], "relaxed_in": "r²SCAN", "starting_structure": "a calculated one from the Open Quantum Materials Database"}, "values": {"electron_mass_mₑ": 0.26, "electron_masses_by_direction_mₑ": {"in the ab plane": 0.26, "along c": 0.26}, "electron_density_of_states_mass_mₑ": 0.25, "effective_density_of_conduction_states_at_300_K_per_cm3": 3.1e+18, "conduction_bottom_at": "Γ", "distance_to_the_next_conduction_band_eV": 2.56, "hole_mass_mₑ": 3.6, "hole_masses_by_direction_mₑ": {"in the ab plane": 2.8, "along c": 8.6}, "hole_density_of_states_mass_mₑ": 9.2, "effective_density_of_valence_states_at_300_K_per_cm3": 7e+20, "valence_top_at": "X", "distance_to_the_next_valence_band_eV": 0.0}, "ground_state": {"method": "r²SCAN", "program": "dft", "energy_above_hull_meV_per_atom": 27, "magnetic_order": "none"}, "run_times": {"this_property": ["r²SCAN single point with band energies, 6 runs (28 atoms, 36 k-points): from 11 s (bands at 24 k-points) to 68 s (bands at 320 k-points) on 16 vCPUs (AMD EPYC), summing to 3.7 min.", "BoltzTraP2, band interpolation and Boltzmann transport (28 atoms, 11 bands, 422 irreducible k-points): 12 s on 4 vCPUs (AMD EPYC).", "Together these used 60 vCPU-minutes."]}}